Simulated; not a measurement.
{"formula": "Ni3Mn2Ti(PO4)6", "space_group": "P1", "property": "magnetic ground state among collinear orders", "method": {"name": "r²SCAN+U (U = 2.4 eV on Ni, 1.7 eV on Mn and 1.4 eV on Ti)", "program": "dft", "known_error": "On oxides and halides with a U in our tests, it told rightly whether a magnet has a net moment or is an antiferromagnet in 158 of 184, missed measured ordered moments by 0.3 μB on average, and gave an order to 10 of 11 that really have none. Its competing phases and elements may have used any of our builds. Put on one zero, their energies agreed within 0.13 meV per atom in nine of ten, but about one magnetic run in fifty ended in another state."}, "notes": ["The moments are spins alone, and a site's is that within a sphere whose radius is about 0.4 of its atom's shortest bond.", "A label such as Ni2 counts that element's sites, in the structure's order.", "In our tests on oxides, the gap in r²SCAN with a U missed measured ones by 0.5 eV on average, and was about as often too wide as too narrow.", "With a U, an order of the d orbitals can distort a crystal far more than it really does."], "caution": "Some of these results are doubtful; see the notes after them.", "values": {"magnetic_order": "antiferromagnetic", "kind_of_order_is_decided_in_this_method": true, "net_moment_μB_per_formula_unit": 0.0, "site_moments_μB": {"Ni2": [1.68, -1.68], "Ni1": [1.77, -1.77], "Ni3": [1.67, -1.67], "Mn2": [3.46, -3.46], "Mn1": [3.5, -3.5], "O21": [0.04, -0.04], "O5": [0.33, -0.33], "O1": [0.37, -0.37], "O6": [0.04, -0.04], "O14": [0.03, -0.03], "O2": [0.04, -0.04], "O22": [0.03, -0.03], "O11": [0.17, -0.17], "O16": [0.35, -0.35], "O9": [0.1, -0.1], "O7": [0.05, -0.05], "O24": [0.06, -0.06]}, "list_of_orders": [{"order": "spins opposed in none of the Mn1–Ni2 pairs at 2.84 Å, none of the Mn2–Ni1 pairs at 2.92 Å, all of the Ni1–Ni2 pairs at 4.33 Å, all of the Mn1–Ni1 pairs at 4.86 Å, none of the Ni1–Ni3 pairs at 4.91 Å and all of the Mn1–Ni1 pairs at 4.94 Å", "energy_meV_per_magnetic_atom": -7.6}, {"order": "the ground state's order (spins opposed in none of the Mn1–Ni2 pairs at 2.84 Å, all of the Mn2–Ni1 pairs at 2.92 Å, all of the Ni1–Ni2 pairs at 4.33 Å, all of the Mn1–Ni1 pairs at 4.86 Å, none of the Ni1–Ni3 pairs at 4.91 Å and all of the Mn1–Ni1 pairs at 4.94 Å)", "energy_meV_per_magnetic_atom": -6.0}, {"order": "spins opposed in none of the Mn1–Ni2 pairs at 2.84 Å, none of the Mn2–Ni1 pairs at 2.92 Å, all of the Ni1–Ni2 pairs at 4.33 Å, all of the Mn1–Ni1 pairs at 4.86 Å, all of the Ni1–Ni3 pairs at 4.91 Å and all of the Mn1–Ni1 pairs at 4.94 Å", "energy_meV_per_magnetic_atom": -5.7}, {"order": "spins opposed in all of the Mn1–Ni2 pairs at 2.84 Å, none of the Mn2–Ni1 pairs at 2.92 Å, all of the Ni1–Ni2 pairs at 4.33 Å, none of the Mn1–Ni1 pairs at 4.86 Å, none of the Ni1–Ni3 pairs at 4.91 Å and none of the Mn1–Ni1 pairs at 4.94 Å", "energy_meV_per_magnetic_atom": -2.4}, {"order": "parallel spins", "energy_meV_per_magnetic_atom": 0}, {"order": "Mn opposed to Ni (spins opposed in all of the Mn1–Ni2 pairs at 2.84 Å, all of the Mn2–Ni1 pairs at 2.92 Å, none of the Ni1–Ni2 pairs at 4.33 Å, all of the Mn1–Ni1 pairs at 4.86 Å, none of the Ni1–Ni3 pairs at 4.91 Å and all of the Mn1–Ni1 pairs at 4.94 Å)", "energy_meV_per_magnetic_atom": 5.8}]}, "structure": {"cell": {"a": 8.159, "b": 8.161, "c": 8.5, "alpha": 117.2, "beta": 93.68, "gamma": 116.77}, "sites": [["Ni", "1a", 0, 0, 0], ["Ni", "1a", 0.2202, 0.572, 0.8098], ["Ni", "1a", 0.7233, 0.579, 0.311], ["Mn", "1a", 0.36, 0.2917, 0.6643], ["Mn", "1a", 0.8615, 0.2931, 0.1561], ["Ti", "1a", 0.5038, 0.9959, 0.4972], ["P", "1a", 0.112, 0.8038, 0.612], ["P", "1a", 0.3062, 0.4942, 0.1263], ["P", "1a", 0.4255, 0.076, 0.1828], ["P", "1a", 0.6133, 0.7727, 0.7024], ["P", "1a", 0.817, 0.4901, 0.9027], ["P", "1a", 0.9093, 0.0825, 0.4043], ["O", "1a", 0.0184, 0.9208, 0.7361], ["O", "1a", 0.0918, 0.3251, 0.0869], ["O", "1a", 0.1048, 0.2456, 0.5742], ["O", "1a", 0.1986, 0.7265, 0.6979], ["O", "1a", 0.2737, 0.0931, 0.0857], ["O", "1a", 0.2793, 0.9976, 0.6031], ["O", "1a", 0.331, 0.4612, 0.9401], ["O", "1a", 0.3475, 0.7233, 0.2684], ["O", "1a", 0.3985, 0.8614, 0.0455], ["O", "1a", 0.4029, 0.1074, 0.3726], ["O", "1a", 0.4438, 0.4648, 0.226], ["O", "1a", 0.4453, 0.5762, 0.6963], ["O", "1a", 0.5365, 0.8649, 0.6159], ["O", "1a", 0.6111, 0.317, 0.73], ["O", "1a", 0.6371, 0.2624, 0.2355], ["O", "1a", 0.7139, 0.6714, 0.5776], ["O", "1a", 0.7443, 0.1104, 0.4694], ["O", "1a", 0.7467, 0.9603, 0.9011], ["O", "1a", 0.7784, 0.4295, 0.0535], ["O", "1a", 0.8543, 0.8536, 0.3256], ["O", "1a", 0.857, 0.7118, 0.9672], ["O", "1a", 0.9345, 0.149, 0.259], ["O", "1a", 0.9656, 0.4429, 0.8378], ["O", "1a", 0.9762, 0.6232, 0.4103]], "relaxed_in": "r²SCAN+U (U = 2.4 eV on Ni, 1.7 eV on Mn and 1.4 eV on Ti)", "starting_structure": "a calculated one from the Materials Project"}, "ground_state": {"method": "r²SCAN+U", "program": "dft", "energy_above_hull_meV_per_atom": 121}, "notes_on_the_results": {"notes": ["By their coarse meshes of k-points, the list's energies can be several meV off.", "The crystal's relaxation began in space group R3 with 36 atoms in the primitive cell, and didn't keep that symmetry.", "Spins are parallel out to 2.86 Å, and opposed in all of the Mn2–Ni1 pairs at 2.91 Å.", "This is the lowest state found from 42 collinear starts. The list's distances and energies, per Ni or Mn atom, are from rougher runs with fewer k-points, on the structure relaxed from parallel spins. With the two compared states relaxed and with the full k-points, this state lies 9.8 meV per Ni or Mn atom below parallel spins. The order that is lowest in the list ends 1.3 meV per Ni or Mn atom above this one. The list leaves out further states, from −5.2 up.", "The electrons with a U may settle in several states, and this is the lowest that a search found in this cell. The orbitals with a U have less symmetry than the starting structure, and the atoms were free to follow."]}}